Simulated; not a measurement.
{"series": "Ta(CH3O)2* → Ta(CH3O)* + CH3O*, on the clean faces of conductors", "what_changes": "the face", "about": "These values are gathered from the members' own records, and the series may have further members that aren't given here. A pair of members is compared in the methods that have both. The methods disagree on it if two put it in opposite orders, each by more than any stated margin, and it's otherwise too close to tell if one is within that margin. Signs are counted likewise. A percentage is null where the mean size is within the margin. Agreement between methods doesn't show that they're right.", "quantities": [{"quantity": "the reaction's energy, in eV", "methods_and_checks": ["Plane-wave PAW DFT. rev-vdW-DF2 made the structures and vibrations, from starts that learned potentials proposed, and r²SCAN+rVV10, optB88-vdW and RPBE are single points on those structures. optB88-vdW is close kin to rev-vdW-DF2, so their agreement shows little, and RPBE has no dispersion, so it binds large fragments too weakly. A star marks what is adsorbed. Each fragment is alone in its cell on a clean face, where a film that grows is crowded and rough. Energies are electronic, with no zero-point energy unless they say so. Against 9 binding energies of H, O and small molecules on Ru, Rh and Ir, derived from measurements, the mean absolute error was 0.33 eV (29% of the mean size) in rev-vdW-DF2, 0.49 (43%) in r²SCAN+rVV10, 0.33 (29%) in optB88-vdW and 0.29 (25%) in RPBE. In rev-vdW-DF2, all of them were too strong. RPBE's error is mostly that of NH₃ and two alkanes, which it binds too weakly or not at all. In rev-vdW-DF2, 7 differences between them of over 0.2 eV (0.61 on average) were 25% off, and 100% had the right sign. So rev-vdW-DF2 missed our pass mark (0.2 eV and 25%, with differences under 50% off and 85% right in sign). Trends between faces are barely tested. No measured case had a halogen, a precursor or a large ligand, or was on Mo or a compound. In all 26 whole reactions that were checked against tabulated enthalpies (of metal halides, carbonyls and RuO₄), all four methods put the way from the gaseous precursor to the film too far uphill, by a mean 1.6 to 1.9 eV a molecule (47% to 57% of the mean size). Their spread doesn't show this error, and how it's shared among the steps is unknown."], "members": [{"member": "Al₃Ta(110)", "rev-vdW-DF2": 0.27, "r²SCAN+rVV10": 0.24, "optB88-vdW": 0.24, "RPBE": 0.0}, {"member": "TaSi₂(10-12)", "rev-vdW-DF2": -0.15, "r²SCAN+rVV10": -0.22, "optB88-vdW": -0.12, "RPBE": -0.15}, {"member": "ε-TaN(10-11)", "rev-vdW-DF2": -0.04, "r²SCAN+rVV10": -0.01, "optB88-vdW": -0.05, "RPBE": 0.02}], "agreement": {"margin": 0.05, "all methods but RPBE": {"on_each_member's_sign": {"agree": 2, "disagree": 0, "too_close_to_tell": 1}, "on_each_pair's_order": {"agree": 3, "disagree": 0}}, "all methods": {"on_each_member's_sign": {"agree": 1, "disagree": 0, "too_close_to_tell": 2}, "on_each_pair's_order": {"agree": 2, "disagree": 0, "too_close_to_tell": 1}}, "r²SCAN+rVV10 against rev-vdW-DF2": {"on_each_member's_sign": {"agree": 2, "disagree": 0, "too_close_to_tell": 1}, "on_each_pair's_order": {"agree": 3, "disagree": 0}, "mean_difference": -0.0233, "mean_absolute_difference_as_percent_of_the_mean_size": 28.3, "mean_absolute_difference_in_changes_between_members_as_percent_of_their_mean_size": 23.8}, "optB88-vdW against rev-vdW-DF2": {"on_each_member's_sign": {"agree": 2, "disagree": 0, "too_close_to_tell": 1}, "on_each_pair's_order": {"agree": 3, "disagree": 0}, "mean_difference": -0.00333, "mean_absolute_difference_as_percent_of_the_mean_size": 15.2, "mean_absolute_difference_in_changes_between_members_as_percent_of_their_mean_size": 14.3}, "RPBE against rev-vdW-DF2": {"on_each_member's_sign": {"agree": 1, "disagree": 0, "too_close_to_tell": 2}, "on_each_pair's_order": {"agree": 2, "disagree": 0, "too_close_to_tell": 1}, "mean_difference": -0.07, "mean_absolute_difference_as_percent_of_the_mean_size": 71.7, "mean_absolute_difference_in_changes_between_members_as_percent_of_their_mean_size": 78.6}}}, {"quantity": "the barrier, as the rise from the reactants to the highest of them, the top and the products, in eV", "methods_and_checks": ["Plane-wave PAW DFT. rev-vdW-DF2 made the structures and vibrations, from starts that learned potentials proposed, and r²SCAN+rVV10, optB88-vdW and RPBE are single points on those structures. optB88-vdW is close kin to rev-vdW-DF2, so their agreement shows little, and RPBE has no dispersion, so it binds large fragments too weakly. A star marks what is adsorbed. Each fragment is alone in its cell on a clean face, where a film that grows is crowded and rough. Energies are electronic, with no zero-point energy unless they say so. Against 15 barriers of small molecules on Ru, Rh, Ir and NiAl, derived from measurements (three are those of functionals that match molecular beams, one of them RPBE), the mean absolute error was 0.41 eV (46% of the mean size) in rev-vdW-DF2, 0.50 (55%) in r²SCAN+rVV10, 0.35 (39%) in optB88-vdW and 0.16 (18%) in RPBE. On average rev-vdW-DF2 put the 7 from the gas 0.56 eV (77%) too low, the 5 splittings on the surface 0.29 eV (31%) too low and the 3 recombinations 0.28 eV (22%) too high. In rev-vdW-DF2, 29 differences between them of over 0.2 eV (0.87 on average) were 58% off, and 86% had the right sign. So rev-vdW-DF2 missed our pass mark (0.2 eV and 25%, with differences under 50% off and 85% right in sign). RPBE met it. Trends between faces are barely tested. No measured case had a halogen, a precursor or a large ligand, or was on Mo or a silicide. In all 26 whole reactions that were checked against tabulated enthalpies (of metal halides, carbonyls and RuO₄), all four methods put the way from the gaseous precursor to the film too far uphill, by a mean 1.6 to 1.9 eV a molecule (47% to 57% of the mean size). Their spread doesn't show this error, and how it's shared among the steps is unknown."], "members": [{"member": "Al₃Ta(110)", "note": "On a rigid slab the saddle has no imaginary mode, so its lowest one is left out of the rates. ", "rev-vdW-DF2": 0.65, "r²SCAN+rVV10": 0.73, "optB88-vdW": 0.61, "RPBE": 0.75}, {"member": "TaSi₂(10-12)", "rev-vdW-DF2": 0.14, "r²SCAN+rVV10": 0.15, "optB88-vdW": 0.13, "RPBE": 0.02}, {"member": "ε-TaN(10-11)", "rev-vdW-DF2": 0.89, "r²SCAN+rVV10": 0.91, "optB88-vdW": 0.86, "RPBE": 0.81}], "agreement": {"margin": 0.05, "all methods but RPBE": {"on_each_member's_sign": {"agree": 3, "disagree": 0}, "on_each_pair's_order": {"agree": 3, "disagree": 0}}, "all methods": {"on_each_member's_sign": {"agree": 2, "disagree": 0, "too_close_to_tell": 1}, "on_each_pair's_order": {"agree": 3, "disagree": 0}}, "r²SCAN+rVV10 against rev-vdW-DF2": {"on_each_member's_sign": {"agree": 3, "disagree": 0}, "on_each_pair's_order": {"agree": 3, "disagree": 0}, "mean_difference": 0.0367, "mean_absolute_difference_as_percent_of_the_mean_size": 6.5, "mean_absolute_difference_in_changes_between_members_as_percent_of_their_mean_size": 9.3}, "optB88-vdW against rev-vdW-DF2": {"on_each_member's_sign": {"agree": 3, "disagree": 0}, "on_each_pair's_order": {"agree": 3, "disagree": 0}, "mean_difference": -0.0267, "mean_absolute_difference_as_percent_of_the_mean_size": 4.8, "mean_absolute_difference_in_changes_between_members_as_percent_of_their_mean_size": 4.0}, "RPBE against rev-vdW-DF2": {"on_each_member's_sign": {"agree": 2, "disagree": 0, "too_close_to_tell": 1}, "on_each_pair's_order": {"agree": 3, "disagree": 0}, "mean_difference": -0.0333, "mean_absolute_difference_as_percent_of_the_mean_size": 17.9, "mean_absolute_difference_in_changes_between_members_as_percent_of_their_mean_size": 29.3}}}]}